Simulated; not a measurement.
{"formula": "BaSrAm2O6", "space_group": "P2_1/m", "property": "altermagnetism and spin splitting", "method": {"name": "r²SCAN", "program": "dft", "known_error": "Its classing of a given order agreed with a second analysis for all 137 antiferromagnets in our tests, and r²SCAN overstated the largest splitting by 40% in the one metal that we set against photoemission (Yang et al., arXiv:2405.12575)."}, "notes": ["The remaining notes are on the crystal's structure and ground state.", "Rough estimates, from structures that learned potentials relaxed, put some other structures of this formula higher, and DFT didn't calculate them.", "Nearly all the compounds of Am from which the hull is built are copies of like elements' compounds, so a missing competing phase is likelier than usual.", "A partly filled 5f shell has several states in r²SCAN, and a calculation can end in one that is up to 0.1 eV per atom above the lowest, with another gap and another ranking of the magnetic orders. In our tests against measurement, r²SCAN bound trivalent americium too weakly, by about 0.8 eV for each Am atom, and tetravalent by 0.4. So it can make americium divalent where it really isn't.", "The moments on americium are the spins alone, without the orbital moment, which opposes the spin and is usually as large or larger. The real moments on americium, and their order, may be quite different, or they may vanish.", "r²SCAN puts the filled 5f levels of americium too high and the empty ones too low, so the real gap may be much wider than r²SCAN's, as it was by 1.5 to 2 eV in our tests of three dioxides.", "r²SCAN can choose the wrong magnetic order, or give one to a crystal that really has none."], "values": {"is_altermagnet": true, "largest_spin_moment_within_a_sphere_μB": 4.62, "wave_type": "d", "mean_splitting_in_the_top_1_eV_of_filled_states_eV": 0.002, "mean_splitting_in_the_bottom_1_eV_of_empty_states_eV": 0.001, "largest_splitting_in_those_filled_states_eV": 0.016, "is_clearly_below_other_sorts_of_order": true, "best_other_order_less_best_altermagnet_meV_per_magnetic_atom": 4.4}, "structure": {"cell": {"a": 6.115, "b": 8.557, "c": 6.181, "beta": 89.84}, "sites": [["Ba", "2e", 0.0062, 0.25, 0.5311], ["Sr", "2e", 0.4903, 0.25, 0.0383], ["Am", "2a", 0, 0, 0], ["Am", "2d", 0.5, 0, 0.5], ["O", "2e", 0.5762, 0.25, 0.4559], ["O", "2e", 0.9032, 0.25, 0.9921], ["O", "4f", 0.2218, 0.0385, 0.2917], ["O", "4f", 0.2835, 0.0523, 0.7984]], "relaxed_in": "r²SCAN", "starting_structure": "a guess, made by putting other elements into another crystal's structure, with its cell estimated from like compounds, by learned potentials and a fit to DFT's volumes"}, "ground_state": {"method": "r²SCAN", "program": "dft", "energy_above_hull_meV_per_atom": 14, "magnetic_order": "antiferromagnetic"}, "notes_on_the_results": {"notes": ["In the calculated order, spins are opposed in all of the Am1–Am1 pairs at 4.28 Å and in all of the Am2–Am2 pairs at 4.28 Å. An element's sites are numbered as they come in the structure. The real crystal's pattern can be another.", "It is an altermagnet, of d-wave type. No translation or inversion takes one spin's atoms to the other's, but a twofold screw rotation does. So the two spins' bands are split, with a sign that changes across two surfaces through Γ. Of the orders that were searched, the best that isn't an altermagnet lies 4.4 meV per Am higher. An order that alternates from cell to cell is no altermagnet. For each of the 7 distinct ways to double the cell, the one that is most like this order was also run, with no atom moved from this order's own relaxed structure. The lowest of those, which alternates across the (010) planes, lies 4.6 meV per Am higher. The energy that is given for the best other order counts the lowest of the doubled cells too.", "The splittings leave out spin–orbit coupling, and are between each band and the same band of the other spin at its k-point. A mean splitting is over a mesh of 251 k-points that is skewed to keep off the planes where symmetry allows no splitting. The largest splitting found in the top 1 eV of the filled states is 0.016 eV, between −0.74 and −0.72 eV from the valence top, at a point near k = (0.08, 0.33, 0.44). Bands are paired in order of energy, which understates a splitting where they cross. Here k is in the reciprocal axes of the conventional cell."]}, "run_times": {"this_property": ["r²SCAN single point with band energies (20 atoms, 108 k-points, bands at 125 k-points, spin-polarised): 3.9 min on 16 vCPUs (Intel Xeon).", "r²SCAN single point, 8 runs (spin-polarised): from 23 s (20 atoms, 64 k-points) to 6.2 min (40 atoms, 32 k-points) on 16 vCPUs, summing to 17 min.", "Together these used 5.5 vCPU-hours."]}}